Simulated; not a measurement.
{"formula": "NdNi2Sn2", "space_group": "P4/nmm", "property": "Bader charges", "method": {"name": "r²SCAN, with Bader's analysis of the density", "program": "our DFT code", "known_error": "In our tests on ten compounds of lanthanides with 4f in the core, our DFT code's charge on the lanthanide was 0.03 to 0.08 e higher than VASP's, and no other element's differed by more."}, "notes": ["Sites are numbered by element in the order of the structure's list, and are given only where an element's atoms differ by 0.05 e or more.", "A Bader charge is not an oxidation state: in a salt it's usually smaller, and in an alloy it also counts how the atoms share the space.", "Our own script averages the atoms' charges, and gives any maximum of the density on a bond between two like atoms of a non-metal or metalloid to those atoms.", "Electrons between the atoms, as in an electride, count as an atom's unless the density has a maximum there.", "The values leave out spin–orbit coupling.", "The remaining notes are on the crystal's structure and ground state.", "Nd is calculated as trivalent, with its 4f electrons held in the core, so their moment and levels are left out. Its PAW file is pslibrary's, regenerated with an added f projector that was set by agreement with VASP.", "The ground state's values with spin–orbit coupling are our DFT code's without it, plus the changes that VASP finds in r²SCAN, since our DFT code can't add it with our PAW files that hold 4f electrons in the core."], "caution": "The crystal's structure or ground state is in some doubt; see the notes after the results.", "values": {"mean_charges_e": {"Nd": 1.56, "Ni": -0.62, "Sn": -0.16}, "charges_of_unlike_sites_e": {"Ni1": -0.53, "Ni2": -0.71, "Sn1": -0.06, "Sn2": -0.26}, "mean_basin_volumes_Å3": {"Nd": 20.6, "Ni": 16.5, "Sn": 22.5}}, "structure": {"origin_choice": 2, "cell": {"a": 4.417, "c": 10.113}, "sites": [["Nd", "2c", 0.25, 0.25, 0.2386], ["Ni", "2a", 0.75, 0.25, 0], ["Ni", "2c", 0.25, 0.25, 0.627], ["Sn", "2b", 0.75, 0.25, 0.5], ["Sn", "2c", 0.25, 0.25, 0.8749]], "relaxed_in": "r²SCAN", "starting_structure": "a calculated one from the Materials Project"}, "ground_state": {"method": "r²SCAN", "program": "our DFT code", "energy_above_hull_meV_per_atom": 0, "magnetic_order_without_4f_moments": "none"}, "notes_on_the_results": {"notes": ["The remaining notes are on the crystal's structure and ground state.", "Learned potentials relaxed some other structures of this formula and put them higher, and DFT didn't calculate them, so one may still be lower."]}, "run_times": {"this_property": ["Our DFT code, r²SCAN single point with Bader charges (10 atoms, 432 k-points): 32 s on 4 vCPUs (AMD EPYC)."]}}